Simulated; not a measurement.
{"formula": "MnAu7", "space_group": "Fm-3m", "property": "plasma frequency and Fermi velocity", "method": {"name": "r²SCAN", "program": "Our DFT code and BoltzTraP2 26.3.1", "known_error": "In our tests on 28 metals, its plasma frequencies missed the measured ones by 13% in the median and were mostly too high, most of all in the magnets Fe and FeSn, at 1.7 and 2.6 times the measured."}, "notes": ["BoltzTraP2 interpolated the bands from 1224 irreducible k-points. The sums over the Fermi surface are at 300 K, without spin–orbit coupling. The plasma frequency is Drude's, unscreened. All electrons are taken to have one mean free path λ, which isn't calculated. Correlations that make electrons heavier are left out.", "These are the figures of the magnetic order that is given, and can change much with that order.", "The remaining notes are on the crystal's structure and ground state.", "r²SCAN can give a metal moments that are too large, or that the real one lacks, and can choose the wrong order."], "caution": "The crystal's structure or ground state is in some doubt; see the notes after the results.", "values": {"plasma_frequency_eV": 5.94, "rms_fermi_velocity_1e5_m_per_s": 8.29, "resistivity_times_mean_free_path_1e-16_ohm_m2": 12.2}, "structure": {"cell": {"a": 8.223}, "sites": [["Mn", "4a", 0, 0, 0], ["Au", "4b", 0.5, 0.5, 0.5], ["Au", "24d", 0, 0.25, 0.25]], "relaxed_in": "r²SCAN", "starting_structure": "a calculated one from the Alexandria database"}, "ground_state": {"method": "r²SCAN", "program": "our DFT code", "energy_above_hull_meV_per_atom": 43, "magnetic_order": "antiferromagnetic"}, "repeats": [{"of": "a sum over the Fermi surface", "report": ["Fermi surface at 300 K, on the structure that our DFT code relaxed, by BoltzTraP2 on VASP's bands in r²SCAN without spin–orbit coupling.", "The plasma frequency is 5.84 eV in all directions. The root-mean-square velocity is 8.18 × 10⁵ m/s. On its own k-mesh and at 300 K, this sum has 0.34 states per eV and atom at the Fermi level.", "With one mean free path for all electrons, the resistivity times that path is 12.5 × 10⁻¹⁶ Ω m² in all directions.", "Each run chooses its own uniform k-mesh, which here has 5,632 points, so part of any difference from another run may be the mesh's."], "run_times": {"this_calculation": ["BoltzTraP2, band interpolation and Boltzmann transport, 4 runs (16 atoms, 14 bands): from 20 s (486 irreducible k-points) to 42 s (39 irreducible k-points) on 4 vCPUs (AMD EPYC), summing to 2.0 min."]}}], "notes_on_the_results": {"notes": ["On their own k-mesh, these sums have 0.34 states per eV and atom at the Fermi level.", "The remaining notes are on the crystal's structure and ground state.", "Another structure of this formula, one from Alexandria in space group I4/mmm, lies 34 meV per atom below the crystal."]}, "run_times": {"this_property": ["Our DFT code, r²SCAN single point with band energies, 18 runs (16 atoms, 360 k-points, spin-polarised): from 18 s (bands at 39 k-points) to 84 s (bands at 160 k-points) on 16 vCPUs, summing to 14 min.", "BoltzTraP2, band interpolation and Boltzmann transport, 5 runs (16 atoms, 14 bands): from 18 s (486 irreducible k-points) to 49 s (1,224 irreducible k-points) on 4 vCPUs, summing to 3.1 min.", "Together these used 3.9 vCPU-hours."]}}